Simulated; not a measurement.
{"defect": "a dangling bond on N, backed by three Ga", "passivant": "F", "place": "1.1 Å into the GaN from interface 2, the N face, (000-1), of GaN under Si₃N₄", "stack": "Si₃N₄ on the polar faces of GaN", "series": ["one dangling bond's passivants (at H163, a dangling bond on N, backed by three Ga) in a stack of Si₃N₄ on the polar faces of GaN, by the passivant", "F on the dangling bonds in a stack of Si₃N₄ on the polar faces of GaN", "F, at the dangling bond that H163 leaves in a stack of Si₃N₄ on the polar faces of Al₀.₂₅Ga₀.₇₅N, and in stacks of the same bonding, by the channel's share of Al"], "model": "The clean cell has 292 atoms and is 11.5 × 11.5 Å in the plane. It repeats 12 Å of GaN and 11 Å of amorphous Si₃N₄, with no vacuum. In the plane the GaN has r²SCAN's lattice constant (a = 3.184 Å). The film is one small network of about 3.0 g/cm³, which stands in for the glass. 10% of its atoms are H, which its band edges and permittivity leave out. Interface 1 has 13 Ga–N bonds to the film. Interface 2 has seven N–Si bonds to the film, with three threefold N atoms left unbonded to it. Both faces' bonding was chosen by counting electrons, to fill every bond and to offset the crystal's polarisation. In r²SCAN the highest filled level, which lies mostly on N in the film, is 0.4 eV over the channel's valence edge. The cell has one twofold N atom, five fourfold N atoms and one fivefold Si atom. The cell is one of 48 networks that were annealed by switching bonds under a model of springs, with 21 H atoms on chosen sorts of site. The learned potential PET-MAD relaxed the lowest, and r²SCAN chose among eight for a low energy, a clean gap, a small field in the channel and a usual density. The cell was aged until 47 anneals and pushes with PET-MAD proposed nothing that r²SCAN put 0.01 eV lower. r²SCAN then relaxed its atoms and its period. A real interface has many local structures, and this is only one.", "method": "Plane-wave PAW DFT in our DFT code, with waves that fade out about a cutoff of 510 eV and end at 561, the one k-point (¼, ¼, ¼) and 0.01 eV of Gaussian smearing. The meta-GGA r²SCAN and the screened hybrid HSE06 each relaxed all the atoms, at a fixed lattice. The learned potential PET-MAD, which knows no charge, relaxed 11 starts of the bare defect and 40 with the passivant, and proposed their forms. Rough neutral single points, and then the relaxed states' orbitals, suggested which charges could be stable with the Fermi level between about 0.0 and 4.7 eV on HSE06's scale below. No charge past ±4 was tried, nor past ±2 in a cell that differs from the clean one only by an O atom or an added H. r²SCAN relaxed the likeliest forms, and any that were built by rule, with the charge +1, 0 or −1 when bare and +4, +3, +2, +1, 0, −1 or −2 with the passivant. In each charge that the passivated one held, it also relaxed any new form among the lowest two that another learned potential found from those forms and 32 or more distortions. For the passivated defect that search had two rounds, whose starts and forms are counted together, repeats included. The second had more and other distortions, and handed up to twice as many forms to r²SCAN. HSE06 relaxed the lowest of them, and further starts. Each charge's lowest state was then solved again with a free spin and a search for lower electronic states. A charge counts only if it stays at the defect, and its periodic images are removed by this study's own solution of Komsa and Pasquarello's model for layered dielectrics. The single points are only of the charges that HSE06 holds. So small a cell can't show a shallow level. A layer's band edges are calculated apart, in the same functional on a k-mesh, and lined up by the potential at its inner atoms. They are the bulk material's, and lack a thin layer's confinement, though a monolayer's are those of the lone sheet. A crystal's have r²SCAN's shift from spin–orbit coupling, which nothing else has, and a glass's lie in the tails of its bands. No energy has vibrations or temperature.", "known_errors": "Against 10 measured activation energies of H₂'s reaction with dangling bonds and of the H's loss, with zero-point terms, HSE06 was 0.35 eV off on average (16% of their size). That missed our marks, but beat predicting no change between like cases. The others' mean misses were: HISS 0.36 eV (17%), r²SCAN 0.39 eV (18%). At the Si and Ge of a channel, its barriers counted from H₂ in the gas were on average 0.33 eV too low (21%), and its energies to free an H atom 0.48 eV too high (18%). Some of the measured barriers count from H₂ dissolved in the oxide, which could move that first error by 0.1 eV (6%) either way. Those are all in Si, SiGe, SiC or SiO₂, and no other material's, passivant's or step's energy was checked. r²SCAN's anharmonic X–H stretches were on average 2.6% from 12 measured ones, some of them on free surfaces. That failed our check, as it did no better between like cases than predicting no change. Against 10 measured levels of dangling bonds at Si and SiC under SiO₂, HSE06 was 0.58 eV off on average (28% of the gap). That failed our check, as it did no better between like cases than predicting no change. On Si its +1/0 levels were on average 0.31 eV too low (28%), and its 0/−1 levels 0.13 eV too high (12%). On SiC those of a C adatom over a second-layer C, which may not be the measured centre, were 2.01 eV too high (62%). On the hollow site, which was tried afterwards, its +1/0 level was 0.43 eV too low (13%), and its 0/−1 level 0.92 eV too high (28%). Against 46 measured levels of main-group defects in bulk crystals, placed in the middle of such stacks' channels, HSE06 gave a value for 43, and was 0.13 eV off on average (7% of the gap). That missed our marks, but beat predicting no change between like cases. Against 24 measured levels of transition metals placed likewise, HSE06 was 0.18 eV off on average (13% of the gap). That passed our check. Against 9 measured levels in insulators, which are less surely assigned, HSE06 gave a value for 7, and was 0.54 eV off on average (8% of the insulator's calculated gap), mostly too low. That missed our marks, but beat predicting no change between like cases. Against 36 measured valence offsets at insulators, HSE06 was 0.73 eV off on average (36% of their size), mostly too low. That missed our marks, but beat predicting no change between like cases. HSE06's isotropic hyperfine couplings were a median of 22% from 9 measured ones. That missed our marks, but beat predicting no change between like cases. This stack's HSE06 barrier for holes from amorphous Si₃N₄ into GaN, at its (0001) face, is 0.10 eV (23%) over the median of 4 laboratories' measurements, which span 1.6 eV. This stack's HSE06 barrier for holes from GaN into amorphous Si₃N₄, at its (000-1) face, is 0.51 eV (11% of the latter layer's calculated gap) under the median of 2 laboratories' measurements. At the nitride's K centre (a dangling bond on Si with three N behind it), HSE06 had the neutral's spin on that Si, as measured, at 6 of 6 sites, and the measured negative U at 2 of 6 sites (with no value at 1). The mean of its two levels was 1.22 eV too low (27% of the gap). This is no independent check. A 4×4 k-mesh moved r²SCAN's formation energies of seven defects by up to 0.03 eV (about 1%) in a stack on Si that is 12 Å wide, and a Si vacancy's by 0.18 eV (about 5%) in one of 11 Å. The search for forms had one round unless the method says two, and it can miss a lower one, above all in a glass. After one round, a harder search put some charge over 0.1 eV lower in r²SCAN in 18 of 70 random defects, by 0.55 eV on average (19% of those formation energies) and up to 1.3. After two, a third round did so in 8 of 50 others, by 0.47 eV on average (23% of those formation energies) and up to 1.0. A state with fewer than two unpaired electrons had our DFT code's light search for lower electronic states, and its standard one lowered none of 180 such states. In 139 defects, VASP's r²SCAN levels on the same structures differed by 0.02 eV on average (0.8% of the first layer's HSE06 gap). In 73 cases drawn at random, a wider search from another seed found a passivated form over 0.1 eV lower in r²SCAN for 21, by up to 3.44 eV (74% of its binding energy). In 69 cases, VASP's r²SCAN binding energy on the same structures differed by 0.03 eV on average (0.5%).", "notes": ["The stack was built round an H atom at this site, so a larger passivant may have less room than one that was there as the insulator grew.", "In each charge the search preferred forms in which the passivant stays as a cap on that atom. One with other bonds can be lower.", "In HSE06's charge −1 the passivant has left the defect's own atoms, and bonds to Ga24 and Si196.", "In HSE06's charge −2 the passivant has left the defect's own atoms, and bonds to Ga24 and Si196.", "The lone interstitial: In HSE06's charge +1 it brings the new bonds N5–Ga50, Ga50–F293 and N65–F293. In HSE06's charge −1 it brings the new bonds Ga50–F293, Ga51–F293 and Ga56–F293.", "Where a charge has rebonded, that goes into its binding and reaction energies too.", "In HSE06 the valence band of amorphous Si₃N₄ reaches into the gap of GaN, to 0.28 eV, so a level or a Fermi level under that lies in that band.", "With the passivant: In HSE06's charge −1 and −2 every held start rebonded, so that the defect left the site at which it was made, or spread into the glass. A level to a charge that stayed includes that rearrangement, which needn't be undone when the carrier returns."], "conventions": "Edges, levels and orbitals count from each functional's own valence edge of GaN, where that layer comes nearest to the bare defect, though a lone interstitial inside that layer counts from the edge at its own place. A built-in field makes that edge vary with depth, which moves any energy that changes the charge. A binding energy is what it takes to remove the passivant, and a reaction energy is negative where passivation gives energy off. An energy at an edge or at mid-gap has the Fermi level there in GaN, and each defect in its lowest held charge. Atoms keep their numbers in the clean stack, added ones follow those, and z runs across the layers. Each near atom is at its periodic image nearest the defect, so a bond may cross the cell's edge. An IAO charge is an atom's charge in our DFT code's intrinsic atomic orbitals.", "band_edges_eV": {"HSE06": {"GaN": {"valence": 0.0, "conduction": 3.21}, "amorphous Si₃N₄": {"valence": 0.28, "conduction": 4.72}}, "HISS": {"GaN": {"valence": 0.0, "conduction": 4.06}, "amorphous Si₃N₄": {"valence": 0.21, "conduction": 5.49}}, "TASK": {"GaN": {"valence": 0.0, "conduction": 3.11}, "amorphous Si₃N₄": {"valence": 0.36, "conduction": 4.87}}, "r²SCAN": {"GaN": {"valence": 0.0, "conduction": 2.36}, "amorphous Si₃N₄": {"valence": 0.37, "conduction": 3.92}}, "G₀W₀ from HSE06, in the bulk crystal, on HSE06's scale, with no like correction to the defect's levels": {"known_error": "G₀W₀'s edges aren't shown to be better than the hybrids'. It has no vertex terms or vibrations, its gap of Si is 1.41 eV, or 26% over the 1.12 measured at room temperature, and a start from r²SCAN made seven crystals' gaps 6 to 15% narrower.", "GaN": {"valence": -0.8, "conduction": 3.11}}}, "binding_energy_eV": {"against a free F atom": {"with both in charge 0": {"HSE06": 2.5, "HISS": 2.43, "r²SCAN": 2.57}, "with both in charge −1": {"HSE06": 2.12, "HISS": 2.35, "r²SCAN": 2.39}, "at the valence edge": {"HSE06": 2.5, "HISS": 2.43, "r²SCAN": 2.57}, "at mid-gap": {"HSE06": 2.26, "HISS": 2.35, "r²SCAN": 2.39}, "at the conduction edge": {"HSE06": 3.38, "HISS": 4.04, "r²SCAN": 3.29}}, "against interstitial F, as found at one place 4.9 Å into the GaN": {"at the valence edge, where HSE06 gives that the charge +1": {"HSE06": 1.63, "r²SCAN": 2.06}, "at mid-gap, where HSE06 gives that the charge −1": {"HSE06": 2.0, "r²SCAN": 1.6}, "at the conduction edge, where HSE06 gives that the charge −1": {"HSE06": 1.51, "r²SCAN": 1.32}}}, "reaction_energy_at_mid-gap_eV": {"exchanging atoms with F₂ molecules": {"HSE06": -1.49, "HISS": -1.7, "r²SCAN": -1.53}, "from HF, giving off 1/2 H₂": {"HSE06": 1.42, "HISS": 1.34, "r²SCAN": 1.29}}, "effect on the gap of GaN": {"bare, it has a deep level in the gap; with the passivant, it has a deep level in the gap, with a charge that has rebonded": ["HSE06", "HISS", "TASK", "r²SCAN"]}, "lowest_held_charges_as_the_Fermi_level_rises_through_that_gap": {"bare": {"HSE06": ["0", "−1"], "HISS": ["0", "−1"], "TASK": ["0", "−1"], "r²SCAN": ["0", "−1"]}, "passivated": {"HSE06": ["0", "−1", "−2"], "HISS": ["0", "−1", "−2"], "TASK": ["0", "−1", "−2"], "r²SCAN": ["0", "−1", "−2"]}}, "charge_transition_levels_eV": {"bare": {"0/−1": {"HSE06": 1.37, "HISS": 1.81, "TASK": 0.84, "r²SCAN": 0.87}}, "passivated": {"0/−1": {"HSE06": 1.75, "HISS": 1.89, "TASK": 1.31, "r²SCAN": 1.05}, "−1/−2": {"HSE06": 1.95, "HISS": 2.37, "TASK": 1.55, "r²SCAN": 1.46}}}, "agreement_of_the_functionals": {"spread_of_the_binding_energy_at_mid-gap": "0.13 eV, or 6% of HSE06's binding energy", "all_give_the_reaction_with_the_elements_one_sign": true}, "bare_at_mid-gap_in_HSE06": [{"charge": "−1", "net_spin_moment_mu_B": 0, "atoms": [{"atom": "N11", "bonds_angstrom": {"Ga27": 1.842, "Ga24": 1.846, "Ga23": 1.859}, "bond_angles_degrees": [110.9, 111.0, 115.4], "iao_charge": -0.93, "iao_charge_in_the_clean_stack": -0.83}], "largest_move_of_a_host_atom_angstrom": {"within 5 Å": 0.08, "beyond": 0.05}, "localised_orbitals": [{"eV": 0.92, "spin": "both", "filling": 1.0, "share_on_the_near_atoms": 0.86, "largest_shares": {"N11": 0.57}}], "included_correction_for_periodic_images_eV": 0.11}], "passivated_in_HSE06": [{"charge": "0", "net_spin_moment_mu_B": 0, "atoms": [{"atom": "F293", "bonds_angstrom": {"N11": 1.429}, "iao_charge": -0.21}, {"atom": "N11", "bonds_angstrom": {"F293": 1.429, "Ga24": 1.956, "Ga27": 1.96, "Ga23": 1.972}, "bond_angles_degrees": [101.4, 104.0, 110.6, 111.2, 113.2, 115.3], "iao_charge": -0.41, "iao_charge_in_the_clean_stack": -0.83}], "new_bonds_angstrom": {"N11–F293": 1.43}, "largest_move_of_a_host_atom_angstrom": {"within 5 Å": 0.11, "beyond": 0.05}, "included_correction_for_periodic_images_eV": 0.0, "near_atoms_angstrom": {"F293": [-0.06, 0.02, -0.71], "N11": [0.06, -0.02, 0.71], "Ga24": [-1.29, 1.28, 1.25], "Ga23": [-0.43, -1.88, 1.17], "Ga27": [1.85, 0.53, 1.28], "H168": [0.67, -1.78, -1.69], "H161": [2.05, 2.21, -0.28], "H164": [-2.93, 0.77, -0.46], "N263": [0.69, 2.38, -1.85], "N12": [-0.86, 2.99, 0.49], "N6": [-3.01, 0.77, 0.56], "N5": [-2.12, -2.32, 0.61], "N13": [3.13, -0.73, 0.63], "N14": [2.24, 2.31, 0.71], "Si196": [-0.81, 2.97, -1.27], "N38": [-0.36, -1.78, 3.12], "N39": [-1.27, 1.28, 3.16], "N42": [1.83, 0.52, 3.18], "Ga56": [0.05, -0.01, 3.79]}}, {"charge": "−1", "net_spin_moment_mu_B": 1, "atoms": [{"atom": "F293", "bonds_angstrom": {"Si196": 1.734, "Ga24": 2.134}, "bond_angles_degrees": [96.9], "iao_charge": -0.52}, {"atom": "N11", "bonds_angstrom": {"Ga27": 1.894, "Ga23": 1.91, "Ga24": 1.931}, "bond_angles_degrees": [115.3, 115.6, 122.3], "iao_charge": -0.59, "iao_charge_in_the_clean_stack": -0.83}], "new_bonds_angstrom": {"Ga24–F293": 2.13, "Si196–F293": 1.73, "Si220–N256": 2.02}, "largest_move_of_a_host_atom_angstrom": {"within 5 Å": 0.4, "beyond": 0.09}, "hirshfeld_spins": {"N11": 0.75}, "hyperfine_couplings_MHz": [{"atom": "F293", "isotope": "F-19", "isotropic": 72.3, "principal_values": [25.8, 26.8, 164.3]}, {"atom": "N11", "isotope": "N-14", "isotropic": 35.7, "principal_values": [-4.5, -4.4, 116.0]}, {"atom": "Ga27", "isotope": "Ga-69", "isotropic": -112.3, "principal_values": [-115.2, -113.0, -108.8]}, {"atom": "Ga23", "isotope": "Ga-69", "isotropic": -102.3, "principal_values": [-103.6, -103.1, -100.2]}], "localised_orbitals": [{"eV": 2.63, "spin": "down", "filling": 0.0, "share_on_the_near_atoms": 0.93, "largest_shares": {"N11": 0.68}}], "included_correction_for_periodic_images_eV": 0.1}, {"charge": "−2", "net_spin_moment_mu_B": 0, "atoms": [{"atom": "F293", "bonds_angstrom": {"Si196": 1.663, "Ga24": 2.196}, "bond_angles_degrees": [96.8], "iao_charge": -0.52}, {"atom": "N11", "bonds_angstrom": {"Ga27": 1.821, "Ga23": 1.839, "Ga24": 1.853}, "bond_angles_degrees": [113.5, 113.9, 119.9], "iao_charge": -0.94, "iao_charge_in_the_clean_stack": -0.83}], "new_bonds_angstrom": {"Ga24–F293": 2.2, "Si196–F293": 1.66, "Si220–N256": 1.94}, "largest_move_of_a_host_atom_angstrom": {"within 5 Å": 0.54, "beyond": 0.11}, "localised_orbitals": [{"eV": 1.42, "spin": "both", "filling": 1.0, "share_on_the_near_atoms": 0.91, "largest_shares": {"N11": 0.63}}], "included_correction_for_periodic_images_eV": 0.41}], "higher_forms_with_the_passivant": {"charge 0": {"r²SCAN": [{"eV_higher": 0.79, "net_spin_moment_mu_B": 0, "new_bonds_angstrom": {"N11–F293": 1.47, "H164–N256": 1.03}, "broken_bonds_angstrom": {"N6–H164": 2.82}}]}}, "charges_tried_and_not_held_with_the_passivant": {"r²SCAN": {"+4": "a hole lay in the stack's own filled states, wholly or in part", "+3": "a hole lay in the stack's own filled states, wholly or in part", "+2": "a hole lay in the stack's own filled states, wholly or in part", "+1": "a hole lay in the stack's own filled states, wholly or in part"}}, "run_times": ["r²SCAN relaxation in our DFT code, 16 runs (291 to 293 atoms): 60 to 767 s each on 16 vCPUs (AMD EPYC, AMD EPYC 9755, Intel Xeon).", "search of the defect's forms with the learned potential PET-MAD, 5 runs (291 to 293 atoms): 259 to 452 s each on 16 vCPUs (AMD EPYC, Intel Xeon).", "r²SCAN single point with a search for lower states in our DFT code, 3 runs (291 to 292 atoms): 124 to 229 s each on 16 vCPUs (AMD EPYC).", "r²SCAN rough single points on the proposed forms in our DFT code, 8 runs (291 to 293 atoms): 49 to 373 s each on 16 vCPUs (AMD EPYC, Intel Xeon, Intel Xeon 6975P-C).", "HSE06 relaxation in our DFT code, 3 runs (291 to 292 atoms): 427 to 3,423 s each on 16 vCPUs (AMD EPYC, Intel Xeon).", "HSE06 single point with a search for lower states in our DFT code, 4 runs (292 to 293 atoms): 599 to 1,393 s each on 32 vCPUs (AMD EPYC, Intel Xeon).", "HSE06 relaxation in our DFT code (291 atoms): 430 s on 32 vCPUs (AMD EPYC).", "HSE06 single point with a search for lower states in our DFT code, 2 runs (291 atoms): 38 to 45 s each on one H200.", "HISS single point with a search for lower states in our DFT code, 2 runs (291 atoms): 57 to 59 s each on one H200.", "HISS single point with a search for lower states in our DFT code (292 atoms): 620 s on 32 vCPUs (AMD EPYC).", "TASK single point with a search for lower states in our DFT code, 3 runs (291 to 292 atoms): 135 to 830 s each on 16 vCPUs (AMD EPYC, Intel Xeon).", "r²SCAN relaxation in our DFT code, 20 runs (292 to 293 atoms): 11 to 30 s each on one H100.", "relaxations with a learned potential, and not DFT, 12 runs (292 to 293 atoms): 5 to 16 s each on one shared H100.", "r²SCAN single point with a search for lower states in our DFT code, 6 runs (292 to 293 atoms): 14 to 25 s each on one H100.", "HSE06 relaxation in our DFT code, 6 runs (292 to 293 atoms): 20 to 32 s each on one H100.", "HSE06 single point with a search for lower states in our DFT code, 3 runs (292 atoms): 40 to 46 s each on one H100.", "HISS single point with a search for lower states in our DFT code, 3 runs (292 atoms): 54 to 97 s each on one H100.", "TASK single point with a search for lower states in our DFT code, 3 runs (292 atoms): 13 to 18 s each on one H100."]}